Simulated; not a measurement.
{"formula": "CaScAu4Zn2", "space_group": "R-3m", "property": "Mössbauer parameters", "of": {"nucleus": "197Au"}, "method": {"name": "r²SCAN", "program": "dft", "known_error": "Those of linear gold(I) were 11 to 38% too small, and those of square-planar gold(III) up to 1.9 mm/s off, most of all where the measured one is near zero."}, "notes": ["Spin–orbit coupling is left out, which can move the gradients at and beside Au. In our tests it moved some heavy elements' by next to nothing, and Bi's in Bi₂Se₃ by over half.", "The line was fitted to shifts from −1.47 to +2.45 mm/s, so one outside that range may be further off."], "values": {"sites": {"Au1": {"isomer_shift_mm_per_s": null, "quadrupole_splitting_mm_per_s": 0.93, "Vzz_1e21_V_per_m2": 8.78, "asymmetry": 0, "Vzz_axis": "along c (towards a neighbouring Zn)"}, "Au2": {"isomer_shift_mm_per_s": null, "quadrupole_splitting_mm_per_s": 2.33, "Vzz_1e21_V_per_m2": 22.0, "asymmetry": 0, "Vzz_axis": "along c (towards a neighbouring Sc)"}}}, "structure": {"cell": {"a": 4.542, "c": 25.531}, "sites": [["Ca", "3a", 0, 0, 0], ["Sc", "3b", 0, 0, 0.5], ["Au", "6c", 0, 0, 0.122], ["Au", "6c", 0, 0, 0.3928], ["Zn", "6c", 0, 0, 0.2418]], "relaxed_in": "r²SCAN", "starting_structure": "a calculated one from the Alexandria database"}, "ground_state": {"method": "r²SCAN", "program": "dft", "energy_above_hull_meV_per_atom": 86, "magnetic_order": "none"}, "notes_on_the_results": {"notes": ["The parameters are for atoms at rest. Velocities are for the γ ray of 77.3 keV. The splitting has the sign of eQVzz, for the ground level's tabulated quadrupole moment Q of +547 mb (Stone, IAEA, INDC(NDS)-0833, 2021). A site's number counts its element's sites in the structure's order.", "At Au1 the isomer shift comes out as +4.45 mm/s.", "At Au2 the isomer shift comes out as +5.15 mm/s.", "By Löwdin's projections in the DFT code, Au1's d orbitals hold 9.70 electrons, and dxy + dx²−y² − (dxz + dyz)/2 − dz² is −0.03, with z along the axis of Vzz; Au2's d orbitals hold 9.72 electrons, and dxy + dx²−y² − (dxz + dyz)/2 − dz² is +0.02, with z along the axis of Vzz. These counts move charge from anions to cations, so they compare only between sites with like neighbours, and to about 0.03 electron. A positive imbalance makes Vzz more positive, but uneven p orbitals, which aren't counted, often outweigh it.", "The isomer shift is against a source in Pt, from the density at the nucleus by a straight line that is fitted to the measured shifts of 12 sites. It misses those by nearly a fifth of their range, so the shift isn't given as a value."]}, "run_times": {"this_property": ["r²SCAN single point with electric field gradients (8 atoms, 2,916 k-points): 2.2 min on 4 vCPUs (Intel Xeon).", "r²SCAN single point with electric field gradients on a coarser k-mesh as a check (8 atoms, 1,372 k-points): 62 s on 4 vCPUs (Intel Xeon).", "r²SCAN single point (8 atoms, 722 k-points): 31 s on 4 vCPUs (AMD EPYC).", "Together these used 15 vCPU-minutes."]}}